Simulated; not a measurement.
{"formula": "CaMgSi2O6", "space_group": "C2/c", "property": "the electronic and static permittivities, Born charges and optical vibrations at Γ", "method": {"name": "the dielectric response, starting from the crystal as relaxed in r²SCAN+D3", "program": "our DFT code", "run_in": "r²SCAN+D3", "as_run": ["Our DFT code calculated the response to a field and the vibrations at Γ by perturbation theory in r²SCAN+D3, for the relaxed crystal."], "by_quantity": ["birefringence: r²SCAN+D3, of the electrons alone, at long wavelengths; in size", "refractive index: r²SCAN+D3, of the electrons alone, at long wavelengths"], "in_general": "Perturbation theory gives the electronic permittivity and, except in most magnets, the Born charges. Where it can't take the ground state's functional, another stands in. Harmonic vibrations give the ions' part. Against measurements, r²SCAN's electronic permittivity was typically 5% off (HSE06's 2%), at worst 31% high or 66% low, and the top frequency 3%. Across 120 crystals, r²SCAN's static permittivity was typically 4% off below 20, and 21% above. Our DFT code gives the electrons' response and force constants. A repeat uses VASP. Our own scripts take slopes where runs give only forces or Berry phases, impose symmetry and sum rules, find the modes, and apply Gonze and Lee's formulas."}, "notes": ["Our DFT code calculated the response to a field and the vibrations at Γ by perturbation theory in r²SCAN+D3, for the relaxed crystal."], "structure": {"cell": {"a": 9.718, "b": 8.859, "c": 5.236, "beta": 105.78}, "sites": [["Ca", "4e", 0, 0.1983, 0.25], ["Mg", "4e", 0, 0.5908, 0.25], ["Si", "8f", 0.2136, 0.094, 0.7699], ["O", "8f", 0.1154, 0.412, 0.1424], ["O", "8f", 0.1386, 0.2516, 0.679], ["O", "8f", 0.1488, 0.0188, 0.0051]], "relaxed_in": "r²SCAN+D3", "starting_structure": "a measured one from the Crystallography Open Database"}, "values": {"electronic_permittivity": 2.86, "static_permittivity": 7.9, "refractive_index": 1.692, "birefringence": 0.037, "lowest_optical_vibration_at_Γ_in_cm⁻¹": 117, "highest_vibration_at_Γ_without_the_longitudinal_shift_in_cm⁻¹": 1077, "highest_vibration_at_Γ_with_the_longitudinal_shift_in_cm⁻¹": 1145}, "notes_on_the_results": {"notes": ["Electronic permittivity ε∞, with the ions held: 2.84 along b, and from 2.81 to 2.94 in the plane of a and c, with a mean of 2.86. Well below the gap and above the vibrations, the mean gives a refractive index of 1.692, and the birefringence is 0.037.", "Born charges in e, as means over directions: Ca +2.43, Mg +2.14, Si +3.17, O1 −1.79 (principal values −2.21, −1.62 and −1.54), O2 −1.78 (principal values −2.19, −1.76 and −1.40), O3 −1.88 (principal values −2.77, −1.46 and −1.41).", "Static permittivity, with the ions free and the cell held: 7.15 along b, and from 7.38 to 9.26 in the plane of a and c, with a mean of 7.93. Of the 5.07 that the ions add to the mean, 1.05 comes from the vibration at 138 cm⁻¹ (kinetic energy 56% Ca and 33% O), 0.79 from that at 451 cm⁻¹ (64% O, 23% Si and 13% Mg) and 0.42 from that at 308 cm⁻¹ (43% Mg, 42% O and 12% Si). The polar vibrations' mean frequency, weighted by what each adds and taken over inverse squares, is 241 cm⁻¹.", "Optical vibrations at Γ, without the longitudinal shift, run from 117 to 1077 cm⁻¹, and number 57. The lowest one's kinetic energy is 73% Ca, 14% Si and 12% O, and the highest one's 57% O and 43% Si. With the field that a long polar wave brings, the highest frequency in any direction is 1145 cm⁻¹."]}, "run_times": {"this_calculation": ["Our DFT code, r²SCAN+D3 DFPT Γ-point phonons, permittivity and Born charges with their ground state (20 atoms, 45 k-points): 2.4 min on 16 vCPUs (AMD EPYC)."]}}